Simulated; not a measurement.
{"formula": "Au2AgGa", "space_group": "P4/mmm", "property": "optical response and colour of a metal", "method": {"name": "r²SCAN", "program": "dft", "known_error": "In our tests on 21 metals, its reflectance near 633 nm missed the measured one by 4 percentage points in the median, but by 19 to 28 in copper, TiN and AuAl₂, and in an earlier test by 38 in VN."}, "notes": ["The spectrum is that of independent particles, without local fields or spin–orbit coupling. The free electrons' damping isn't calculated, but taken as 0.1 eV. The transitions between bands are smeared by 0.1 eV, and their lifetimes, which would smooth peaks and dips, are left out.", "A reflectance is a flat surface's at normal incidence, and the colour is that of its mirror reflection in daylight. They and ε are means over polarisations. The film is free-standing and has that mean ε, and the sunlight is AM1.5G. The sphere is far smaller than the wavelength, and a value for a range is a mean over photon energy.", "r²SCAN puts the filled d bands of Au and Ag too high, so any transitions from them begin too low, in a true metal by some tenths of an eV.", "The lowest plasmon is taken as the first energy at which ε₁ rises through zero with an ε₂ under 2, or under 5 if that zero is sharp."], "values": {"unscreened_plasma_energy_of_free_electrons_eV": 8.45, "least_unscreened_plasma_energy_over_polarisations_eV": 7.45, "polarisation_of_plasmon_and_onset": "across c", "lowest_plasmon_eV": null, "interband_onset_eV": null, "reflectance_percent": {"450 nm": 72, "550 nm": 74, "633 nm": 75, "650 nm": 76}, "permittivity_at_633_nm": {"ε1": -16, "ε2": 15}, "interband_ε2": {"0.5 eV": 57, "0.75 eV": 35, "1 eV": 25, "1.25 eV": 15, "1.5 eV": 12, "2 eV": 14, "3 eV": 5.6, "5 eV": 4.4}, "plasmonic_quality_−ε1/ε2_at_633_nm": 1.1, "colour_CIELAB": {"L*": 89, "a*": -1, "b*": 2, "C*": 2}, "sunlight_absorbed_by_an_opaque_piece_percent": 19, "daylight_through_a_10_nm_film_percent": 26, "width_of_hyperbolic_range_eV": 0.0, "absorption_of_a_small_sphere_in_water_um2_per_um3": {"400 to 700 nm": 18, "700 to 1350 nm": 2.1}, "mean_interband_ε2_from_800_to_2500_nm": 26}, "structure": {"cell": {"a": 3.142, "c": 6.915}, "sites": [["Au", "2g", 0, 0, 0.2702], ["Ag", "1c", 0.5, 0.5, 0], ["Ga", "1d", 0.5, 0.5, 0.5]], "relaxed_in": "r²SCAN", "starting_structure": "a calculated one from the Alexandria database"}, "ground_state": {"method": "r²SCAN", "program": "dft", "energy_above_hull_meV_per_atom": 87, "magnetic_order": "none"}, "notes_on_the_results": {"notes": ["The free electrons' plasma energy is 8.45 eV (8.9 across c and 7.5 along c). The plasmon is given for light polarised across c, where the crystal conducts best. That polarisation's ε₁ first rises through zero at 5.74 eV, but with an ε₂ of 4.2 that is too damped to count as a plasmon. With such a loss a zero counts only if its width is under a fifth of its energy, and this one's width is more than that energy. That polarisation has no plasmon up to 21 eV.", "For light polarised across c, the ε₂ of the transitions between bands is already over 1 at 0.3 eV, the lowest energy that is looked at, so no onset is given.", "At 633 nm, depending on the polarisation, it reflects 77% across c and 72% along c, a contrast of 5 points.", "The absorption of a small sphere of it in water has no strong, clear peak between 0.5 and 5 eV, but rises to 83 μm² per μm³ by 5 eV. The sphere's plasmon needs ε₁ near −3.5 and a small ε₂.", "From 5.75 eV to 6.70 eV, ε₁ is negative for one polarisation and positive for another. But to count as hyperbolic it has to be larger in size than ε₂ in both, and no such range is 0.05 eV wide. Within that stretch it comes nearest at 6.63 eV, where ε is 0.29 + 5.3i across c and −0.26 + 4.9i along c."]}, "run_times": {"this_property": ["r²SCAN single point with independent-particle optics (4 atoms, 968 k-points, 484-point k-mesh for the optics, 57 bands, k·p interpolation between the k-points): 41 s on 4 vCPUs (Intel Xeon)."]}}